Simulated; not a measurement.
{"formula": "C16H19N2Sb", "space_group": "P-1", "property": "Mössbauer parameters", "of": {"nucleus": "121Sb"}, "method": {"name": "r²SCAN+rVV10", "program": "dft", "known_error": "In our tests its isomer shifts missed 16 measured ones by 0.5 mm/s on average, and its quadrupole couplings missed 83 measured ones of various elements, three of them Sb's, by 10% in the median."}, "notes": ["The parameters are for atoms at rest. Velocities are for the γ ray of 37.13 keV. The coupling is eQVzz, for the ground level's tabulated quadrupole moment Q of −543 mb (Stone, IAEA, INDC(NDS)-0833, 2021).", "The isomer shift is against InSb, from the density at the nucleus by a straight line that is fitted to the measured shifts of 16 sites. In our tests that line put InSb itself at +0.47 mm/s, and not at zero. How well it ranks similar crystals hasn't been tested.", "Spin–orbit coupling is left out, which can move the gradients at and beside Sb. In our tests it moved some heavy elements' by next to nothing, and Bi's in Bi₂Se₃ by over half.", "The remaining notes are on the crystal's structure and ground state.", "In a crystal of molecules, the gap in r²SCAN+rVV10 was typically 35 to 45% narrower than by G₀W₀ in our tests."], "values": {"sites": {"Sb": {"isomer_shift_mm_per_s": -1.87, "quadrupole_coupling_mm_per_s": 17.33, "Vzz_1e21_V_per_m2": -39.5, "asymmetry": 0.23, "Vzz_axis": "at 44° to its shortest bond (to N)"}}}, "structure": {"cell": {"a": 7.868, "b": 9.682, "c": 10.791, "alpha": 101.34, "beta": 110.46, "gamma": 107.15}, "sites": [["N", "2i", 0.065, 0.0796, 0.1293], ["N", "2i", 0.0566, 0.2721, 0.9551], ["H", "2i", 0.0741, 0.8633, 0.4899], ["H", "2i", 0.0993, 0.6504, 0.6654], ["H", "2i", 0.1777, 0.3131, 0.048], ["H", "2i", 0.1807, 0.6004, 0.4381], ["H", "2i", 0.2124, 0.9171, 0.3232], ["H", "2i", 0.2325, 0.1105, 0.838], ["H", "2i", 0.2636, 0.3278, 0.6685], ["H", "2i", 0.3075, 0.5585, 0.162], ["H", "2i", 0.3029, 0.0526, 0.7033], ["H", "2i", 0.3187, 0.9616, 0.8311], ["H", "2i", 0.3471, 0.8392, 0.4364], ["H", "2i", 0.358, 0.7241, 0.9094], ["H", "2i", 0.3614, 0.8303, 0.2769], ["H", "2i", 0.4076, 0.2888, 0.2052], ["H", "2i", 0.4109, 0.6056, 0.6209], ["H", "2i", 0.4554, 0.4897, 0.0979], ["H", "2i", 0.4804, 0.6804, 0.1204], ["H", "2i", 0.5142, 0.3917, 0.5752], ["H", "2i", 0.4679, 0.8022, 0.6937], ["C", "2i", 0.0339, 0.1687, 0.4692], ["C", "2i", 0.0223, 0.8984, 0.673], ["C", "2i", 0.0584, 0.3723, 0.88], ["C", "2i", 0.07, 0.5666, 0.3314], ["C", "2i", 0.0882, 0.5746, 0.7263], ["C", "2i", 0.0882, 0.669, 0.2578], ["C", "2i", 0.1171, 0.1425, 0.2725], ["C", "2i", 0.2248, 0.2743, 0.5588], ["C", "2i", 0.2182, 0.5175, 0.9408], ["C", "2i", 0.231, 0.6151, 0.8624], ["C", "2i", 0.23, 0.0119, 0.7663], ["C", "2i", 0.2601, 0.8214, 0.3263], ["C", "2i", 0.3134, 0.2455, 0.3642], ["C", "2i", 0.3637, 0.3104, 0.5061], ["C", "2i", 0.3728, 0.5637, 0.0875], ["C", "2i", 0.468, 0.2842, 0.3113], ["Sb", "2i", 0.1484, 0.916, 0.0423]], "relaxed_in": "r²SCAN+rVV10", "starting_structure": "a measured one from the Crystallography Open Database"}, "ground_state": {"method": "r²SCAN+rVV10", "program": "dft", "energy_above_hull_meV_per_atom": 140, "magnetic_order": "none"}, "notes_on_the_results": {"notes": ["By Löwdin's projections, Sb's valence shell holds 1.66 s and 2.21 p electrons, of which the p orbital along the axis of Vzz holds 1.01 electrons, and the two across it 0.60 each on average. These counts move charge from anions to cations, so they compare only between sites with like neighbours, and to about 0.03 electron. In our tests such counts followed large changes of a gradient, but not always those of about 10%. In a few test crystals an s electron was worth about −19 mm/s of shift, and a p electron +1.", "The remaining notes are on the crystal's structure and ground state.", "Its volume ends 6% smaller than in the measured structure from which it began. The calculation leaves out thermal and zero-point expansion."]}, "run_times": {"this_property": ["r²SCAN+rVV10 single point with electric field gradients (76 atoms, 60 k-points): 45 s on 16 vCPUs (Intel Xeon).", "r²SCAN+rVV10 single point (76 atoms, 60 k-points): 48 s on 16 vCPUs (AMD EPYC).", "Together these used 25 vCPU-minutes."]}}